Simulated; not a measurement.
{"formula": "LiMnBr3", "space_group": "P2_1/m", "property": "band gap", "method": {"name": "HSE06, without phonons or spin–orbit coupling", "program": "dft"}, "notes": ["Whether the gap is direct is judged in the zone of the magnetic cell, which is twice as large as the crystal's primitive cell and folds its bands.", "Excitations within a partly filled d shell can absorb light far below this gap.", "The remaining notes are on the crystal's structure and ground state.", "r²SCAN+U+rVV10 can choose the wrong magnetic order, or give one to a crystal that really has none."], "caution": "The crystal's structure or ground state is in some doubt; see the notes after the results.", "structure": {"cell": {"a": 6.812, "b": 3.917, "c": 9.41, "beta": 90.28}, "sites": [["Li", "2e", -0.0775, 0.25, 0.2826], ["Mn", "2e", 0.5856, 0.25, 0.6895], ["Br", "2e", 0.2647, 0.25, 0.4996], ["Br", "2e", 0.5814, 0.25, 0.1712], ["Br", "2e", 0.9104, 0.25, 0.8271]], "relaxed_in": "r²SCAN+U+rVV10 (U = 1.7 eV on Mn)", "starting_structure": "a calculated one from the Alexandria database"}, "values": {"band_gap_eV": 4.68, "gap_type": "indirect", "least_direct_gap_eV": 4.88, "sizes_of_the_largest_moments_within_atomic_spheres_μB": {"Mn": 4.49}}, "ground_state": {"method": "r²SCAN+U+rVV10", "program": "dft", "energy_above_hull_meV_per_atom": 38, "band_gap_eV": 4.0, "magnetic_order": "antiferromagnetic"}, "notes_on_the_results": {"notes": ["The remaining notes are on the crystal's structure and ground state.", "The crystal's relaxation moved far from the starting structure."], "on_the_method": {"known_error": "We have no test on such salts of divalent manganese, and in our tests on ten ionic halides without moments, to which it gave 4 to 6 eV, HSE06 was 1.1 to 2.6 eV narrower than the measured band gap."}}, "run_times": {"this_property": ["HSE06 single point with band energies (20 atoms, 12 k-points, bands at 8 k-points, spin-polarised): 91 s on 16 vCPUs (Intel Xeon)."]}}